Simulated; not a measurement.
{"formula": "ScNiRhIr", "space_group": "Pmmm", "property": "electric field gradients and quadrupole couplings", "method": {"name": "r²SCAN", "program": "our DFT code", "known_error": "These runs use's own PAW data, which differ from the ground state's."}, "notes": ["The gradients are for atoms at rest. Vzz is the tensor's principal value of largest size. A coupling is the size of eQVzz/h, for the isotope's tabulated quadrupole moment Q (Stone, IAEA, INDC(NDS)-0833, 2021).", "Spin–orbit coupling is left out, which can move the gradients at and beside Ir. In our tests it moved some heavy elements' by next to nothing, and Bi's in Bi₂Se₃ by over half."], "caution": "Some of these results are doubtful; see the notes after them.", "structure": {"cell": {"a": 3.716, "b": 3.875, "c": 3.921}, "sites": [["Sc", "1a", 0, 0, 0], ["Ni", "1g", 0, 0.5, 0.5], ["Rh", "1f", 0.5, 0.5, 0], ["Ir", "1d", 0.5, 0, 0.5]], "relaxed_in": "r²SCAN", "starting_structure": "a calculated one from the Alexandria database"}, "values": {"sites": {"Sc": {"Vzz_1e21_V_per_m2": 1.1, "asymmetry": 0.34, "isotope": "45Sc", "quadrupole_coupling_size_MHz": 5.86, "highest_NQR_line_MHz": 1.24}, "Ni": {"Vzz_1e21_V_per_m2": 0.81, "asymmetry": 0.53, "isotope": "61Ni", "quadrupole_coupling_size_MHz": 3.19, "highest_NQR_line_MHz": 1.67}, "Rh": {"Vzz_1e21_V_per_m2": -5.66, "asymmetry": 0.4}, "Ir": {"Vzz_1e21_V_per_m2": -13.1, "asymmetry": 0.29, "Vzz_axis": "along b", "isotope": "191Ir", "quadrupole_coupling_size_MHz": 259, "highest_NQR_line_MHz": 131}}}, "ground_state": {"method": "r²SCAN", "program": "our DFT code", "energy_above_hull_meV_per_atom": 61, "magnetic_order": "none"}, "notes_on_the_results": {"notes": ["By Löwdin's projections in our DFT code, Ir's d orbitals hold 8.08 electrons, and dxy + dx²−y² − (dxz + dyz)/2 − dz² is +0.12, with z along the axis of Vzz. These counts move charge from anions to cations, so they compare only between sites with like neighbours, and to about 0.03 electron. A positive imbalance makes Vzz more positive, but uneven p orbitals, which aren't counted, often outweigh it.", "The gradient at Ir is less sure than the known error says.", "The gradient at Ni is less sure than the known error says. In our repeats of gradients over 0.3 × 10²¹ V/m² that passed our other checks, our DFT code's and VASP's sizes differed by over a quarter at 17 of 48 sites of Ni, against 4% of the sites of most other elements.", "At Sc, Ni and Rh, a coarser mesh of k-points may change the gradient by up to a quarter, or by 0.04 × 10²¹ V/m² where it is small."]}, "run_times": {"this_property": ["Our DFT code, r²SCAN single point with electric field gradients (4 atoms, 17,556 k-points): 2.3 min on 4 vCPUs (Intel Xeon).", "Our DFT code, r²SCAN single point with electric field gradients on a coarser k-mesh as a check (4 atoms, 6,720 k-points): 2.2 min on 4 vCPUs (Intel Xeon).", "Our DFT code, r²SCAN single point (4 atoms, 3,718 k-points): 42 s on 4 vCPUs (AMD EPYC).", "Together these used 21 vCPU-minutes."]}}